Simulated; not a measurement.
{"formula": "Cs2W3O9(TeO3)", "space_group": "P6_3", "property": "relaxed structure and ground state", "method": {"name": "LAK", "program": "VASP 6.6.1", "in_general": "The crystal is relaxed with density functional theory in VASP, a plane-wave PAW code, using LAK, a meta-GGA functional, with spin. DFT starts from a learned potential's guess (PET-MAD or PET-OMat) where that lies near the starting structure, and from the starting structure too where the guess goes far. A few collinear magnetic orders are tried wherever a moment survives, and the relaxation keeps the starting symmetry unless such an order lowers it. All this is at 0 K, for perfectly ordered crystals, without zero-point energy, spin–orbit coupling, a Hubbard U or long-range dispersion forces. VASP gives the energies, forces and stresses, and our own optimiser moves the atoms and the cell, with the stress corrected for the finite cutoff."}, "structure": {"cell": {"a": 7.374, "c": 12.619}, "sites": [["Cs", "2b", "1/3", "2/3", 0], ["Cs", "2b", "1/3", "2/3", 0.3622], ["W", "6c", 0.1438, 0.3386, 0.668], ["Te", "2a", 0, 0, 0.4327], ["O", "6c", 0.0892, 0.5479, 0.631], ["O", "6c", 0.1225, 0.2492, 0.1767], ["O", "6c", 0.1261, 0.8656, 0.5041], ["O", "6c", 0.1938, 0.3881, 0.8033]], "relaxed_in": "LAK", "starting_structure": "a measured one from the Crystallography Open Database", "before_relaxation": {"space_group": "P6_3", "cell": {"a": 7.328, "c": 12.408}, "sites": [["Cs", "2b", "1/3", "2/3", 0], ["Cs", "2b", "1/3", "2/3", 0.3569], ["W", "6c", 0.1459, 0.3387, 0.6635], ["Te", "2a", 0, 0, 0.4269], ["O", "6c", 0.0883, 0.5483, 0.6253], ["O", "6c", 0.1226, 0.2493, 0.1731], ["O", "6c", 0.1284, 0.8664, 0.4988], ["O", "6c", 0.1942, 0.39, 0.8012]]}}, "values": {"volume_Å3_per_atom": 16.51, "density_g_per_cm3": 6.35, "formation_energy_eV_per_atom": -2.274, "band_gap_eV": 3.42, "least_direct_gap_eV": 3.44, "magnetic_order": "none"}, "measured": ["Measured at an unlisted temperature: a = 7.328 Å and c = 12.408 Å (Zhao et al., Crystal Growth & Design, 2015; COD 4513481). The relaxed volume is 3.0% larger. In the measured cell, the relaxed fractional coordinates put every atom within 0.06 Å of its measured place."], "notes_on_the_results": {"notes": ["Relaxed Cs₂W₃O₉(TeO₃): space group P6_3, 36 atoms in the primitive cell, 16.51 Å³ per atom, 6.35 g/cm³", "Neighbours: Cs1 has 15 O at 3.05 to 3.75 Å. Cs2 has 15 O (3 at 3.15 and 12 at 3.55 to 3.78 Å) [3 more O at 3.97 Å]. W has 6 O at 1.75 to 2.14 Å [WO₆ octahedron, uneven bonds, angles 80 to 101°]. Te has 3 O at 1.89 Å [TeO₃ trigonal pyramid]. O1 has 2 W at 1.84 and 2.06 Å (139° apart) and 1 Cs at 3.16 Å. O2 has 2 W at 1.83 and 2.07 Å (149° apart) and 2 Cs at 3.48 and 3.55 Å. O3 has 1 Te at 1.89 Å, 1 W at 2.14 Å (Te–O–W 132°) and 3 Cs (1 at 3.15, 1 at 3.69 and 1 at 3.75 Å). O4 has 1 W at 1.75 Å and 3 Cs (1 at 3.05 and 2 at 3.78 Å). The shortest W–W distance is 3.64 Å.", "Formation energy: −2.274 eV per atom, from bcc Cs (space group Im-3m), bcc W (space group Im-3m), trigonal Te (space group P3_121) and O₂ molecules.", "Magnetism: no moments survive from a start with parallel spins.", "Band gap (LAK): 3.42 eV, indirect, from K to Γ. The least direct gap is 3.44 eV, at Γ."]}, "run_times": {"this_calculation": ["The learned potential PET-MAD, first guess at the structure, which DFT may not use (36 atoms): 14 s on 4 vCPUs (Intel Xeon).", "VASP, LAK single point (36 atoms, 18 k-points, spin-polarised, light settings): 3.4 h on 4 vCPUs (AMD EPYC).", "VASP, LAK single point (36 atoms, 48 k-points): 5.1 min on 16 vCPUs (AMD EPYC).", "The learned potential PET-OMat, finite-difference Hessian to precondition DFT's relaxation (36 atoms): 18 s on 4 vCPUs (Intel Xeon).", "VASP, LAK relaxation (36 atoms, 18 k-points, 5 steps): 13 min on 16 vCPUs (Intel Xeon).", "VASP, LAK single point with band energies (36 atoms, 18 k-points, bands at 32 k-points): 16 min on 16 vCPUs (Intel Xeon).", "Together these used 23 vCPU-hours."]}}